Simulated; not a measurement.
{"formula": "BaTi5O11", "space_group": "P2_1/c", "property": "relaxed structure and ground state", "method": {"name": "r²SCAN+rVV10", "program": "dft", "in_general": "The crystal is relaxed with density functional theory in a plane-wave PAW code, using r²SCAN+rVV10, with spin. That is r²SCAN, a meta-GGA functional, with the nonlocal rVV10 term for dispersion forces. DFT starts from a learned potential's guess (PET-MAD or PET-OMat) where that lies near the starting structure, and from the starting structure too where the guess goes far. A few collinear magnetic orders are tried wherever a moment survives, and the relaxation keeps the starting symmetry unless such an order lowers it. All this is at 0 K, for perfectly ordered crystals, without zero-point energy, spin–orbit coupling or a Hubbard U."}, "values": {"volume_Å3_per_atom": 11.73, "density_g_per_cm3": 4.6, "formation_energy_eV_per_atom": -3.426, "cohesive_energy_eV_per_atom": 6.85, "band_gap_eV": 3.11, "least_direct_gap_eV": 3.11, "magnetic_order": "none"}, "structure": {"cell": {"a": 7.52, "b": 14.039, "c": 9.898, "beta": 130.23}, "sites": [["Ba", "4e", 0.0318, 0.0827, 0.2312], ["Ti", "4e", 0.0237, 0.6615, 0.6556], ["Ti", "4e", 0.2398, 0.1751, 0.6896], ["Ti", "4e", 0.2938, 0.6613, 0.0503], ["Ti", "4e", 0.477, 0.5091, 0.733], ["Ti", "4e", 0.4905, 0.1742, 0.0705], ["O", "4e", 0.0182, 0.603, 0.8391], ["O", "4e", 0.0132, 0.748, 0.0053], ["O", "4e", 0.2108, 0.5716, 0.6707], ["O", "4e", 0.2348, 0.2399, 0.8716], ["O", "4e", 0.2482, 0.0869, 0.0268], ["O", "4e", 0.2646, 0.7417, 0.8736], ["O", "4e", 0.2798, 0.0833, 0.5812], ["O", "4e", 0.2973, 0.5907, 0.2268], ["O", "4e", 0.481, 0.2415, 0.2435], ["O", "4e", 0.4982, 0.0975, 0.9114], ["O", "4e", 0.5065, 0.5749, 0.1051]], "relaxed_in": "r²SCAN+rVV10", "starting_structure": "a measured one from the Crystallography Open Database", "before_relaxation": {"space_group": "P2_1/c", "cell": {"a": 7.52, "b": 14.02, "c": 9.933, "beta": 130.18}, "sites": [["Ba", "4e", 0.0321, 0.0826, 0.2329], ["Ti", "4e", 0.0246, 0.6621, 0.6569], ["Ti", "4e", 0.238, 0.1732, 0.6899], ["Ti", "4e", 0.2952, 0.6615, 0.0509], ["Ti", "4e", 0.4775, 0.5087, 0.7308], ["Ti", "4e", 0.4879, 0.1755, 0.0722], ["O", "4e", 0.008, 0.6048, 0.8369], ["O", "4e", 0.0165, 0.7495, 0.0032], ["O", "4e", 0.2071, 0.5734, 0.6672], ["O", "4e", 0.2311, 0.2406, 0.872], ["O", "4e", 0.2501, 0.0863, 0.0269], ["O", "4e", 0.2636, 0.7419, 0.8723], ["O", "4e", 0.2767, 0.0854, 0.5824], ["O", "4e", 0.2968, 0.5913, 0.2313], ["O", "4e", 0.4791, 0.2406, 0.2462], ["O", "4e", 0.4925, 0.0975, 0.9101], ["O", "4e", 0.4975, 0.5753, 0.1025]]}}, "measured": ["Measured at an unlisted temperature: a = 7.520 Å, b = 14.020 Å, c = 9.933 Å and β = 130.18° (Tillmanns, Acta Crystallographica B 25, 1444, 1969; COD 2107200). The relaxed volume is 0.3% smaller. In the measured cell, the relaxed fractional coordinates put every atom within 0.07 Å of its measured place."], "notes_on_the_results": {"notes": ["Relaxed BaTi₅O₁₁: space group P2_1/c, 68 atoms in the primitive cell, 11.73 Å³ per atom, 4.60 g/cm³", "Neighbours: Ba has 12 O at 2.67 to 3.32 Å [2 more O at 3.67 to 3.78 Å]. Ti1, Ti2, Ti3 and Ti4 have 6 O at 1.79 to 2.22 Å [TiO₆ octahedron, uneven bonds, angles 77 to 103°]. Ti5 has 6 O at 1.88 to 2.00 Å [TiO₆ octahedron, angles 82 to 98°]. O1, O4, O6 and O8 have 3 Ti at 1.88 to 2.10 Å and 1 Ba at 2.76 to 3.02 Å. O2 has 3 Ti (1 at 1.91, 1 at 1.92 and 1 at 2.22 Å, the nearest two 131° apart) and 1 Ba at 3.20 Å. O3 has 2 Ti at 1.82 and 1.89 Å (161° apart) and 2 Ba at 2.81 and 3.13 Å. O5 has 3 Ti (1 at 1.94, 1 at 2.00 and 1 at 2.10 Å) and 2 Ba at 3.11 and 3.32 Å. O7 and O11 have 2 Ti at 1.79 to 1.93 Å (103 to 104° apart) and 1 Ba at 2.67 to 2.72 Å. O9 has 3 Ti (1 at 1.92, 1 at 1.96 and 1 at 2.00 Å). O10 has 3 Ti (1 at 1.94, 1 at 1.99 and 1 at 2.07 Å) and 1 Ba at 3.12 Å. The shortest Ti–Ti distance is 2.91 Å and Ba–Ti 3.50 Å.", "Formation energy: −3.426 eV per atom, from bcc Ba (space group Im-3m), ω-Ti (space group P6/mmm, lower in r²SCAN+rVV10 than its usual form) and O₂ molecules.", "Magnetism: no moments survive from a start with parallel spins.", "Band gap (r²SCAN+rVV10): 3.11 eV, direct, at the zone-boundary point k = (0.5, 0, 0). Here k is in the reciprocal axes of the conventional cell."]}, "run_times": {"this_calculation": ["The learned potential PET-MAD, first guess at the structure, which DFT may not use (68 atoms): 26 s on 4 vCPUs (AMD EPYC).", "r²SCAN+rVV10 single point, 2 runs (68 atoms): 20 s (12 k-points, spin-polarised) and 27 s (48 k-points) on 16 vCPUs (AMD EPYC).", "r²SCAN+rVV10 relaxation (68 atoms, 12 k-points, 6 steps): 19 s on 16 vCPUs (AMD EPYC).", "r²SCAN+rVV10 single point with band energies, 2 runs (68 atoms, 12 k-points): 16 s (bands at 5 k-points) and 57 s (bands at 46 k-points) on 16 vCPUs (AMD EPYC).", "Together these used 39 vCPU-minutes."]}}